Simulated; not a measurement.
{"formula": "La5Sn2", "space_group": "C2/c", "property": "Mössbauer parameters", "of": {"nucleus": "119Sn"}, "method": {"name": "r²SCAN", "program": "dft", "known_error": "In our tests its isomer shifts missed 27 measured ones by 0.12 mm/s on average, and its splittings were typically a quarter off, and too large for tin(II)."}, "notes": ["The parameters are for atoms at rest. Velocities are for the γ ray of 23.87 keV. The splitting has the sign of eQVzz, for the excited level's tabulated quadrupole moment Q of −132 mb (Stone, IAEA, INDC(NDS)-0833, 2021).", "The isomer shift is against CaSnO₃ or SnO₂, from the density at the nucleus by a straight line that is fitted to the measured shifts of 27 sites. How well it ranks similar crystals hasn't been tested.", "Spin–orbit coupling is left out, which can move the gradients at and beside Sn. In our tests it moved some heavy elements' by next to nothing, and Bi's in Bi₂Se₃ by over half.", "Where the asymmetry is near 1, the signs and Vzz's axis say little."], "values": {"sites": {"Sn": {"isomer_shift_mm_per_s": 1.88, "quadrupole_splitting_mm_per_s": 0.53, "Vzz_1e21_V_per_m2": 5.53, "asymmetry": 0.98}}}, "structure": {"cell": {"a": 16.727, "b": 6.11, "c": 9.279, "beta": 95.59}, "sites": [["La", "4e", 0, 0.2327, 0.25], ["La", "8f", 0.1094, 0.3023, 0.9399], ["La", "8f", 0.2227, 0.0829, 0.3249], ["Sn", "8f", 0.0937, 0.2025, 0.5906]], "relaxed_in": "r²SCAN", "starting_structure": "a calculated one from the Alexandria database"}, "ground_state": {"method": "r²SCAN", "program": "dft", "energy_above_hull_meV_per_atom": 51, "magnetic_order": "none"}, "notes_on_the_results": {"notes": ["At Sn the asymmetry is so near 1 that the quadrupole splitting and Vzz have no sign.", "By Löwdin's projections, Sn's valence shell holds 1.36 s and 3.02 p electrons, of which the p orbital along the axis of Vzz holds 0.99 electrons, and the two across it 1.01 each on average. These counts move charge from anions to cations, so they compare only between sites with like neighbours, and to about 0.03 electron. In our tests an imbalance of under 0.2 electron followed the gradient poorly. In a few test crystals an s electron was worth about +3.6 mm/s of shift, and a p electron −0.4."]}, "run_times": {"this_property": ["r²SCAN single point with electric field gradients, 2 runs (14 atoms): 21 s (225 k-points) and 31 s (480 k-points) on 16 vCPUs (AMD EPYC).", "r²SCAN single point (14 atoms, 225 k-points): 34 s on 16 vCPUs (AMD EPYC).", "Together these used 23 vCPU-minutes."]}}